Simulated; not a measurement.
{"formula": "WNiPd", "space_group": "Cmcm", "property": "electric field gradients and quadrupole couplings", "method": {"name": "r²SCAN", "program": "our DFT code", "known_error": "In our tests on 74 crystals, 83 quadrupole couplings of various elements lay typically 10% from the measured ones, and within 25% four times in five, though small ones can be far off."}, "notes": ["The gradients are for atoms at rest. Vzz is the tensor's principal value of largest size. A coupling is the size of eQVzz/h, for the isotope's tabulated quadrupole moment Q (Stone, IAEA, INDC(NDS)-0833, 2021).", "Spin–orbit coupling is left out, which can move the gradients at and beside W. In our tests it moved some heavy elements' by next to nothing, and Bi's in Bi₂Se₃ by over half.", "The gradient at Pd is what is left of large parts that cancel. In our repeats of gradients over 0.3 × 10²¹ V/m² that passed our other checks, our DFT code's and VASP's sizes differed by over a quarter at 3 of 36 sites of Pd and 12 of 55 of Pt.", "The gradient at Ni is less sure than the known error says. In our repeats of gradients over 0.3 × 10²¹ V/m² that passed our other checks, our DFT code's and VASP's sizes differed by over a quarter at 17 of 48 sites of Ni and 12 of 44 of Ir, against 4% of all others.", "We haven't compared a gradient at W with measurement, so the known error doesn't cover it."], "caution": "Some of these results are doubtful; see the notes after them.", "values": {"sites": {"W": {"Vzz_1e21_V_per_m2": -1.49, "asymmetry": 0.82}, "Ni": {"Vzz_1e21_V_per_m2": -2.8, "asymmetry": 0.29, "Vzz_axis": "along a (towards a neighbouring Ni)", "isotope": "61Ni", "quadrupole_coupling_size_MHz": 11.0, "highest_NQR_line_MHz": 5.56}, "Pd": {"Vzz_1e21_V_per_m2": 3.6, "asymmetry": 0.88, "isotope": "105Pd", "quadrupole_coupling_size_MHz": 57.4, "highest_NQR_line_MHz": 15.5}}}, "structure": {"cell": {"a": 2.69, "b": 13.946, "c": 4.307}, "sites": [["W", "4c", 0, 0.1048, 0.25], ["Ni", "4c", 0, 0.4512, 0.25], ["Pd", "4c", 0, 0.7852, 0.25]], "relaxed_in": "r²SCAN", "starting_structure": "a calculated one from the Alexandria database"}, "ground_state": {"method": "r²SCAN", "program": "our DFT code", "energy_above_hull_meV_per_atom": 52, "magnetic_order": "none"}, "notes_on_the_results": {"notes": ["By Löwdin's projections, Ni's d orbitals hold 8.77 electrons, and dxy + dx²−y² − (dxz + dyz)/2 − dz² is −0.11, with z along the axis of Vzz. These counts move charge from anions to cations, so they compare only between sites with like neighbours, and to about 0.03 electron. A positive imbalance makes Vzz more positive, but uneven p orbitals, which aren't counted, often outweigh it.", "At W and Pd, a coarser mesh of k-points may change the gradient by up to a quarter, or by 0.04 × 10²¹ V/m² where it is small.", "Where the asymmetry is near 1, Vzz's sign and axis say little."]}, "run_times": {"this_property": ["Our DFT code, r²SCAN single point with electric field gradients (6 atoms, 4,680 k-points): 19 s on 16 vCPUs (AMD EPYC).", "Our DFT code, r²SCAN single point with electric field gradients (6 atoms, 2,250 k-points): 21 s on 4 vCPUs (AMD EPYC).", "Our DFT code, r²SCAN single point (6 atoms, 1,080 k-points): 24 s on 4 vCPUs (AMD EPYC).", "Together these used 8.1 vCPU-minutes."]}}